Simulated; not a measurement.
{"formula": "MgIn5Ga", "space_group": "P4/mmm", "property": "relaxed structure and formation energy", "method": {"name": "r²SCAN", "program": "dft", "known_error": "On alloys and other crystals with few anions or none in our tests, it missed measured formation enthalpies by 0.05 eV per atom and volumes by 1.5% on average. Its competing phases and elements may have used any of our builds. Put on one zero, their energies agreed within 0.13 meV per atom in nine of ten, but about one magnetic run in fifty ended in another state."}, "notes": ["A learned potential took the relaxation's first steps, and DFT finished it. No distortion of lower symmetry was looked for, except any that an order of spins or orbitals brings, so the crystal may be unstable against one.", "The hull is built from a list of measured and predicted phases of these elements, in the same method. Most of those were relaxed by a learned potential and then loosely by DFT, which in a few left the potential's cell as it was.", "The states at the Fermi level are averaged over about 0.1 eV.", "A label such as In1 counts that element's sites, in the structure's order.", "The formation energy is relative to hcp Mg, tetragonal In and α-Ga.", "Our list of phases has no other structure of this formula, so none was compared."], "values": {"formation_energy_eV_per_atom": -0.006, "energy_above_hull_meV_per_atom": 67, "cohesive_energy_eV_per_atom": 2.37, "band_gap_eV": 0.0, "states_at_fermi_level_per_eV_per_atom": 0.41, "unenhanced_sommerfeld_coefficient_mJ_per_K2_per_mol_of_atoms": 0.98, "density_g_per_cm3": 6.39, "volume_Å3_per_atom": 24.82, "magnetic_order": "none", "dimensions_of_bonding": 3, "is_polar": false, "nearest_neighbours_Å": {"In–Ga": 2.94, "Mg–In": 3.19}, "neighbours": {"Mg": "12 In (4 at 3.19 and 8 at 3.28 Å) [cuboctahedron]", "In1": "4 Mg at 3.19 Å and 8 In at 3.28 Å [cuboctahedron]", "In2": "2 Ga at 2.94 Å, 6 In (4 at 3.19 and 2 at 3.28 Å) and 2 Mg at 3.28 Å", "Ga": "8 In at 2.94 Å [cube]"}, "lowest_mixture_of_other_formulas": [{"formula": "In", "space_group": "Cmce", "share_of_atoms": 0.571, "formation_energy_eV_per_atom": -0.019, "lies_below_the_elements_reference": true, "structure_is_by_analogy": true}, {"formula": "MgInGa", "space_group": "F-43m", "share_of_atoms": 0.429, "formation_energy_eV_per_atom": -0.144, "structure_is_from": "Alexandria"}], "energy_above_that_mixture_meV_per_atom": 67}, "structure": {"cell": {"a": 4.509, "c": 8.545}, "sites": [["Mg", "1a", 0, 0, 0], ["In", "1c", 0.5, 0.5, 0], ["In", "4i", 0, 0.5, 0.2788], ["Ga", "1b", 0, 0, 0.5]], "relaxed_in": "r²SCAN", "before_relaxation": {"source": "a calculated one from the Alexandria database", "space_group": "P4/mmm", "cell": {"a": 4.679, "c": 8.311}, "sites": [["Mg", "1a", 0, 0, 0], ["In", "1c", 0.5, 0.5, 0], ["In", "4i", 0, 0.5, 0.2808], ["Ga", "1b", 0, 0, 0.5]]}}, "notes_on_the_results": {"notes": ["No moments survive from a start with parallel spins."]}, "run_times": {"relaxation_and_ground_state": ["The learned potential PET-MAD, first guess at the structure, which DFT may not use (7 atoms): 16 s on 4 vCPUs (AMD EPYC).", "r²SCAN single point, 3 runs (7 atoms): from 6 s (75 k-points, spin-polarised) to 8 s (192 k-points, spin-polarised, light settings) on 4 vCPUs (AMD EPYC), summing to 20 s.", "r²SCAN relaxation (7 atoms, 216 k-points, 5 steps): 12 s on 4 vCPUs (AMD EPYC).", "r²SCAN relaxation (7 atoms, 486 k-points, 4 steps): 6 s on 16 vCPUs (AMD EPYC).", "r²SCAN single point with band energies (7 atoms, 294 k-points, bands at 126 k-points): 9 s on 4 vCPUs (AMD EPYC).", "Together these used 5.4 vCPU-minutes."]}}